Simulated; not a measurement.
{"material": "amorphous Ta₆₅La₃₅ oxide", "nominal_atomic_percent": {"La": 11.11, "O": 68.25, "Ta": 20.63}, "how_its_cells_were_made": "The learned potential PET-MAD-S 1.6 cooled 6 melts of about 101 atoms (starting temperature 4000 to 4500 K) at 88 to 99 K/ps, with its pressure corrected to DFT's, to 45% of their starting temperature, and then to 300 K in a few ps. VASP, in r²SCAN+rVV10 without spin, then relaxed each glass's atoms and volume at 0 K. Springs kept the hot anions from pairing. So fast a quench leaves more disorder than a real glass has, and the composition may really crystallise or unmix.", "cell": "Number 1 of 6. One cell's values scatter about the glass's.", "atoms_in_the_cell": {"La": 11, "O": 69, "Ta": 21}, "structure": {"method": "A learned potential's quench, last relaxed in r²SCAN+rVV10 by our DFT code.", "cubic_cell_side_angstrom": 11.398, "positions_angstrom": {"La": [[10.34, 2.4, 4.71], [4.06, 6.04, 5.75], [2.15, 8.62, 3.44], [6.06, 4.63, 11.09], [2.54, 1.14, 5.25], [7.97, 1.01, 1.56], [8.24, 10.91, 5.22], [0.91, 3.78, 8.03], [9.76, 8.25, 7.98], [0.66, 0.61, 11.15], [7.82, 2.3, 7.7]], "O": [[4.37, 6.67, 11.04], [11.04, 11.39, 9.01], [9.56, 1.07, 6.61], [7.94, 3.57, 10.06], [10.56, 5.66, 7.81], [4.13, 10.17, 7.55], [0.77, 8.18, 11.31], [4.99, 0.84, 4.87], [8.88, 3.85, 6.16], [11.26, 4.69, 5.19], [2.65, 7.98, 6.05], [1.45, 3.02, 4.07], [7.84, 9.15, 6.87], [7.6, 10.6, 0.17], [4.0, 3.93, 0.55], [8.28, 8.55, 4.25], [9.49, 8.56, 10.31], [5.15, 1.91, 9.3], [7.05, 3.28, 3.21], [1.47, 4.52, 1.59], [1.46, 10.36, 2.1], [2.95, 8.28, 9.26], [6.79, 11.08, 3.15], [4.37, 0.25, 2.18], [4.37, 2.72, 3.28], [5.51, 5.87, 2.02], [3.41, 1.52, 7.46], [7.86, 4.94, 1.47], [4.79, 9.33, 0.29], [8.18, 6.59, 6.47], [9.53, 7.45, 1.63], [9.45, 0.43, 3.34], [10.15, 5.0, 0.02], [11.17, 6.27, 2.96], [8.63, 5.88, 3.69], [0.52, 3.07, 10.52], [1.61, 10.72, 6.94], [0.64, 1.92, 6.72], [0.65, 8.37, 8.01], [5.98, 9.67, 5.31], [3.1, 4.29, 6.93], [5.64, 4.53, 4.72], [4.73, 8.73, 2.95], [5.4, 4.68, 8.8], [7.56, 1.8, 5.19], [5.97, 2.21, 0.82], [9.65, 1.74, 11.33], [2.67, 0.06, 9.9], [10.97, 9.14, 3.41], [6.13, 6.8, 4.33], [6.97, 8.65, 9.12], [2.91, 7.62, 1.36], [10.48, 7.26, 5.45], [6.72, 7.76, 0.53], [2.53, 1.97, 0.62], [10.09, 2.96, 8.63], [10.36, 3.84, 2.69], [0.17, 1.36, 1.93], [5.64, 2.92, 6.65], [0.39, 0.3, 4.6], [2.41, 5.88, 4.03], [10.3, 10.01, 6.54], [3.21, 10.4, 4.39], [10.4, 10.42, 0.97], [5.55, 10.59, 9.52], [6.78, 0.04, 7.39], [2.86, 3.45, 9.45], [1.84, 5.64, 10.45], [5.55, 7.76, 6.91]], "Ta": [[4.33, 3.35, 8.14], [10.44, 8.65, 0.42], [4.28, 2.02, 1.57], [5.06, 10.56, 3.75], [9.89, 7.7, 3.75], [6.51, 9.36, 10.85], [2.55, 7.3, 10.82], [11.18, 0.14, 7.2], [5.92, 2.54, 4.74], [2.27, 9.02, 7.53], [9.78, 3.32, 10.42], [6.8, 5.2, 3.26], [9.69, 5.31, 1.81], [4.08, 0.36, 8.83], [11.32, 11.2, 2.83], [4.92, 7.68, 1.32], [9.79, 5.47, 6.17], [2.18, 3.8, 11.35], [6.96, 7.83, 5.65], [6.1, 9.74, 7.73], [1.08, 4.72, 3.46]]}}, "density": {"method": "The volume that VASP's r²SCAN+rVV10 gave after the learned potential's quench.", "known_error": "It was 4% from the measured density (root mean square) in 45 oxide glasses and dense films.", "g_per_cm3": 7.21}, "thermal_conductivity": {"method": "Calculated by the harmonic theory of Allen and Feldman, in r²SCAN+rVV10 without spin, by our plane-wave PAW DFT code. That relaxed the cell's atoms again at its volume, to 0.003 eV/Å, and found its force constants by perturbation theory, at 500 eV and Γ. They were interpolated to 4×4×4 wavevectors, with the long-ranged forces of the Born charges. A mode's diffusivity sums its couplings to the others by the heat flux, and we gave that sum's delta function a Gaussian's standard deviation of 0.98 meV, which is four spacings of the lower half of the modes. The modes have Bose–Einstein statistics, and the structure is frozen at every temperature. Anharmonicity, the long free paths of sound waves, any electrons' heat and a film's interfaces are left out.", "known_error": "It usually reads low, and it failed its check on films. For about 55 bulk oxide glasses at room temperature, it gave a median 0.8 of the measured value, and 0.65 to 1.1 for eight in ten. About a quarter of those were measured as diffusivities, which we multiplied by our own heat capacities. For 19 oxide and nitride films the median was 0.8 too, but that range was 0.5 to 1.6, and it predicted the changes between one laboratory's films no better than assuming none. In–Zn and In–Ga–Zn oxides read 0.45 to 0.75, and no oxide of Hf or Zr could be checked. Other temperatures are nearly unchecked, and the cold values can be much lower still, as Si₃N₄'s was at 100 K.", "at_300_k_w_per_m_k": 0.642, "along_x_y_and_z_at_300_k_w_per_m_k": [0.67, 0.632, 0.624], "by_temperature_w_per_m_k": {"100 K": 0.354, "150 K": 0.464, "200 K": 0.543, "250 K": 0.6, "300 K": 0.642, "400 K": 0.696, "500 K": 0.727, "600 K": 0.746}}, "dielectric_response": {"method": "Perturbation theory in r²SCAN+rVV10 by our DFT code, on a shifted 2×2×2 mesh, with the ions' part from the harmonic modes at Γ. One soft mode can dominate that part in a cell.", "known_error": "These weren't themselves checked against measurements. In 356 oxide cells both constants were a median 2% above those of a method in VASP, whose static constant erred by about 25% against measured oxides. That one was 1.6 to 1.8 times too high for five of nine films with much La or Zr, and only 0.4 to 0.6 of the four highest measured constants, those of Nb₂O₅, SrTa₂O₆, LaLuO₃ and a bismuth borate.", "electronic_dielectric_constant": 4.09, "static_dielectric_constant": 17.9, "mean_born_charges_e": {"La": 4.42, "O": -2.4, "Ta": 5.57}}, "run_times": ["r²SCAN+rVV10 relaxation, perturbation theory with a field and Allen–Feldman sums in our DFT code (101 atoms): 744 s on 16 vCPUs (AMD EPYC)."]}